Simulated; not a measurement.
{"formula": "La12Ni5Sn", "space_group": "Immm", "property": "Mössbauer parameters", "of": {"nucleus": "119Sn"}, "method": {"name": "r²SCAN", "program": "dft", "known_error": "In our tests its isomer shifts missed 27 measured ones by 0.12 mm/s on average, and its splittings were typically a quarter off, and too large for tin(II)."}, "notes": ["The parameters are for atoms at rest. Velocities are for the γ ray of 23.87 keV. The splitting has the sign of eQVzz, for the excited level's tabulated quadrupole moment Q of −132 mb (Stone, IAEA, INDC(NDS)-0833, 2021).", "The isomer shift is against CaSnO₃ or SnO₂, from the density at the nucleus by a straight line that is fitted to the measured shifts of 27 sites. How well it ranks similar crystals hasn't been tested.", "Spin–orbit coupling is left out, which can move the gradients at and beside Sn. In our tests it moved some heavy elements' by next to nothing, and Bi's in Bi₂Se₃ by over half."], "structure": {"cell": {"a": 9.737, "b": 10.085, "c": 10.626}, "sites": [["La", "8l", 0, 0.1847, 0.1957], ["La", "8m", 0.3135, 0, 0.3272], ["La", "8n", 0.3102, 0.1793, 0], ["Ni", "2a", 0, 0, 0], ["Ni", "4g", 0, 0.3667, 0], ["Ni", "4j", 0.5, 0, 0.1253], ["Sn", "2c", 0.5, 0.5, 0]], "relaxed_in": "r²SCAN", "starting_structure": "a calculated one from the Alexandria database"}, "values": {"sites": {"Sn": {"isomer_shift_mm_per_s": 1.83, "quadrupole_splitting_mm_per_s": 0.37, "Vzz_1e21_V_per_m2": -4.21, "asymmetry": 0.65, "Vzz_axis": "along a"}}}, "ground_state": {"method": "r²SCAN", "program": "dft", "energy_above_hull_meV_per_atom": 0, "magnetic_order": "none"}, "notes_on_the_results": {"notes": ["By Löwdin's projections, Sn's valence shell holds 1.44 s and 3.15 p electrons, of which the p orbital along the axis of Vzz holds 1.05 electrons, and the two across it 1.05 each on average. These counts move charge from anions to cations, so they compare only between sites with like neighbours, and to about 0.03 electron. In our tests an imbalance of under 0.2 electron followed the gradient poorly. In a few test crystals an s electron was worth about +3.6 mm/s of shift, and a p electron −0.4."]}, "run_times": {"this_property": ["r²SCAN single point with electric field gradients, 2 runs (18 atoms): 20 s (192 k-points) and 49 s (384 k-points) on 16 vCPUs (AMD EPYC).", "r²SCAN single point (18 atoms, 192 k-points): 38 s on 16 vCPUs (AMD EPYC).", "Together these used 29 vCPU-minutes."]}}